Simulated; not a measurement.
{"formula": "TaMnB4", "space_group": "P6/mmm", "property": "plasma frequency and Fermi velocity", "method": {"name": "r²SCAN", "program": "The DFT code and BoltzTraP2 26.3.1", "known_error": "In our tests on 28 metals, its plasma frequencies missed the measured ones by 13% in the median and were mostly too high, most of all in the magnets Fe and FeSn, at 1.7 and 2.6 times the measured."}, "notes": ["BoltzTraP2 interpolated the bands from 312 irreducible k-points. The sums over the Fermi surface are at 300 K, without spin–orbit coupling. The plasma frequency is Drude's, unscreened. All electrons are taken to have one mean free path λ, which isn't calculated. Correlations that make electrons heavier are left out.", "These are the figures of the magnetic order that is given, and can change much with that order.", "The remaining notes are on the crystal's structure and ground state.", "r²SCAN can give a metal moments that are too large, or that the real one lacks, and can choose the wrong order."], "values": {"plasma_frequency_eV": 5.85, "rms_fermi_velocity_1e5_m_per_s": 6.37, "resistivity_times_mean_free_path_1e-16_ohm_m2": 9.61, "lowest_plasma_frequency_eV": 5.71, "highest_plasma_frequency_eV": 5.92, "resistivity_times_mean_free_path_along_best_axis_1e-16_ohm_m2": 9.41, "resistivity_times_mean_free_path_along_worst_axis_1e-16_ohm_m2": 10.1, "spin_polarisation_of_current_percent": -32}, "structure": {"cell": {"a": 3.032, "c": 6.452}, "sites": [["Ta", "1a", 0, 0, 0], ["Mn", "1b", 0, 0, 0.5], ["B", "4h", "1/3", "2/3", 0.261]], "relaxed_in": "r²SCAN", "starting_structure": "a calculated one from the Open Quantum Materials Database"}, "ground_state": {"method": "r²SCAN", "program": "dft", "energy_above_hull_meV_per_atom": 50, "magnetic_order": "ferromagnetic"}, "notes_on_the_results": {"notes": ["The plasma frequency is 5.92 eV in the ab plane and 5.71 along c, with a root mean square of 5.85.", "The resistivity times λ is 9.41 × 10⁻¹⁶ Ω m² in the ab plane and 10.1 along c, with a harmonic mean of 9.61.", "The mean plasma frequency is 3.42 eV for the majority spin and 4.75 eV for the minority spin, which add in squares. In these sums the two spins have 0.14 and 0.13 states per eV and atom, with root-mean-square velocities of 5.17 and 7.44 × 10⁵ m/s. With one relaxation time, the current's spin polarisation is 32%, in favour of the minority spin."]}, "run_times": {"this_property": ["r²SCAN single point with band energies (6 atoms, 2,048 k-points, bands at 108 k-points, spin-polarised): 15 s on 4 vCPUs (AMD EPYC).", "r²SCAN single point with band energies, 2 runs (6 atoms, 2,048 k-points, spin-polarised): 6 s (bands at 312 k-points) and 9 s (bands at 320 k-points) on 16 vCPUs (AMD EPYC).", "BoltzTraP2, band interpolation and Boltzmann transport, 2 runs (6 atoms): 26 s (8 bands, 108 irreducible k-points) and 28 s (9 bands, 312 irreducible k-points) on 4 vCPUs (AMD EPYC).", "Together these used 8.6 vCPU-minutes."]}}